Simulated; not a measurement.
{"property": "formation energy and charge levels of a defect in a 2D semiconductor or insulator", "host": "monolayer HfS₂ (1T)", "formula": "HfS2", "defect": "an interstitial of Ru inside the layer", "symbol": "Ru_i", "series": ["Interstitials in monolayer HfS₂, with what is put in changing", "Monolayers with Ru as an interstitial, with the host changing"], "method": "Plane-wave PAW DFT in our DFT code, on a free-standing monolayer that repeats only in its plane, with no symmetry and no vibrations. r²SCAN+rVV10 made 96 rough relaxations in a cell of 36 sites at one k-point, from different sites, remade bonds, random moves and net spins, and from the lowest neutral shapes among 120 relaxations in a learned potential. The search had no starts from the learned potential PET-MAD. In 3,051 other cases its starts gave a neutral form over 0.1 eV (4% of a typical gap) below the other first starts' in 1.0%, and such a form of another defect in 2.4%. That test covered only neutral states. r²SCAN+rVV10 relaxed the lowest few at each charge in the main cell of 108 sites at Γ, and HSE06, which has no dispersion here, relaxed the lowest few of those, and each charge's shape at the next. r²SCAN+rVV10 also tried HSE06's lowest. rev-vdW-DF2 relaxed only r²SCAN+rVV10's lowest, or failing that HSE06's. Each of these three functionals has its own lattice, which is held. Forces were brought under 0.025 eV/Å. The charges from −2 to +2 were tried. The screened hybrid is a single point on HSE06's structure. It is r²SCAN with a share of exact exchange that follows the sheet's calculated screening, from 10% at short range to 100% at long range. Spin–orbit coupling is only in the values that name it, which are single points with any moment along the normal. Each listed charge's lowest state in the main cell was tested by our DFT code's search for lower electronic states. A charged cell is corrected to a lone defect by our own form of the dielectric-slab correction (after Komsa and others, Phys. Rev. X 4, 031044), with r²SCAN+rVV10's static polarisabilities and the far atoms' potentials.", "lab_check_and_known_error": "This kind missed its lab check for levels, sites and ionisation energies, and passed it for the type of doping. The levels were measured by tunnelling in Mo and W dichalcogenides on substrates, while these sheets are free, and are themselves uncertain by 0.1 to 0.35 eV. With spin–orbit shifts added, HSE06's one-electron levels missed 21 measured depths by 0.30 eV on average (14% of the gap, against a mark of 10%), mostly by being shallower, and ordered 87% of clearly different pairs rightly. Its charge transition levels missed 12 by 0.29 eV (15%), the screened hybrid's by 0.27 (14%), and both ordered only 55% rightly. HSE06 had the measured type of doping in 24 of 26 cases, and the site, shape or spin in 10 of 14, some of them measured on thicker crystals, and two hosts' ionisation energies missed by 3% on average. Before doubtful measurements were set aside those were 25 of 29, 10 of 15 and, for three hosts, 6%. No formation energy was checked against a measurement. In r²SCAN+rVV10, and mostly in Mo and W dichalcogenides, a cell about twice as large moved formation energies and levels by 0.02 eV on average (under 1% of the mean energy or gap), though a shallow carrier's can move by 0.2. In that functional VASP repeated 49 formation energies to 0.02 eV on average (0.7% of their mean size), and 99 levels to under 0.01 eV (0.3% of the gap). In 59 cases from across this kind, a search with three times the starts found an HSE06 state that was over 0.1 eV lower (4% of a typical gap) at 10 of 195 charges, by up to 0.85 eV, though at none in a Mo or W dichalcogenide.", "definitions": "A defect counts as named while its guests stay near their sites and no other atom leaves its own by most of a bond. Other defects of the same atoms, such as swaps, weren't searched in full. Charge transition levels are thermodynamic, between the lowest shapes and spins found at each charge, and include the weakly screened energy of charging a sheet in vacuum. Of the band gaps, only the screened hybrid's and G₀W₀'s have that energy too, so a level just beyond another method's edge (a negative depth) can be inside a free sheet's gap. The screened hybrid's depths can be a few tenths of an eV too large, as its gap is mostly wider than G₀W₀'s and lacks spin–orbit coupling. A substrate or a dielectric would narrow the gap, and make donors and acceptors shallower. A carrier spreads over the cell if its mean weight on the outer half of the atoms is over 60% of that on all. A charge that is only such a carrier isn't counted, and a method that doesn't hold a charge has no value for its levels. A defect that is positive at mid-gap acts as a donor, and one that is negative as an acceptor, while a neutral one may still be a deep trap. There two charges are given where a level lies within 0.1 eV, and a neutral defect's spread carrier counts as given up. The screening length is 2π times the in-plane polarisability. One-electron levels are Kohn–Sham eigenvalues above that method's valence band, aligned by the far atoms with no charge correction. They're among the ten bands on either side of the last filled one, less those that spread over the cell. Without spin or spin–orbit coupling each holds two electrons. HSE06's solid reservoirs have r²SCAN+rVV10's cells, which are scaled to its own minimum unless they hold layers, chains or molecules. In a limit that is rich in one of the host's elements, the monolayer sets the other's, and no further compound is considered. A method in which the monolayer is unstable against its elements has no such limits. Heights count from the bent sheet, and nearest atoms are in Å from the defect's middle, with z along the normal. Moments are Hirshfeld's. A small v is a vacancy.", "notes": ["HSE06 suits metals poorly, so its formation energies that rest on metallic Ru are less sure, though the levels don't rest on that. In HSE06, r²SCAN+rVV10 and rev-vdW-DF2 that metal has a cohesion of about 5.3, 6.7 and 7.2 eV an atom.", "In HSE06 and r²SCAN+rVV10 neutral Ru_i is metastable, since the same atoms are lower as another defect, which is described at the end. No barrier between them was calculated, and no other neutral value is of that form.", "The charge +3 wasn't tried, and may be stable too.", "In HSE06 the charge -1 is stable over less than 0.15 eV, which is within the method's error."], "host_values": {"lattice_constants_Å": {"HSE06": [3.649], "r²SCAN+rVV10": [3.633], "rev-vdW-DF2": [3.629]}, "bonds_in_HSE06_Å": {"Hf–S": [2.55]}, "band_gap_eV": {"HSE06": 2.18, "screened hybrid": 3.05, "r²SCAN+rVV10": 1.63, "rev-vdW-DF2": 1.22, "r²SCAN+rVV10 with spin–orbit coupling": 1.56, "G₀W₀ from r²SCAN, on HSE06's structure": 3.04}, "valence_band_from_the_vacuum_eV": {"HSE06": -7.06, "screened hybrid": -7.5, "r²SCAN+rVV10": -6.71, "rev-vdW-DF2": -6.52, "r²SCAN+rVV10 with spin–orbit coupling": -6.64}, "static_screening_length_in_r²SCAN+rVV10_Å": 101.8, "carriers_trapped_by_the_perfect_sheet": {"about": "In the same cells and methods, the sheet with no defect was searched for a pair of holes or of electrons that traps itself, from joined atoms and broken bonds, and in HSE06 for a single carrier, from a few distortions. A positive depth means that they are lower trapped than in the band, and a negative one that the state is metastable. No barrier to trapping was calculated, and none of this was checked against a measurement.", "states": [{"carriers": "two holes", "structure_in_HSE06": "Of the host's atoms, these have drawn together: S–S from 3.65 to 2.09 Å. Of the host's atoms, these have drawn apart: Hf–S from 2.55 to 3.66 Å (×2). The sheet bends by 0.2 Å across the cell.", "transition": "(+2/0)", "above_the_valence_band_eV": {"HSE06": -0.27, "screened hybrid": 0.06, "r²SCAN+rVV10": -0.7}}]}, "formation_energy_eV_per_formula_unit": {"HSE06": -5.32, "r²SCAN+rVV10": -5.21, "rev-vdW-DF2": -4.72}}, "formation_energy_when_neutral_eV": {"caution": "Some of these results are doubtful; see the notes after them.", "from hcp Ru": {"HSE06": 2.29, "r²SCAN+rVV10": 2.81, "rev-vdW-DF2": 2.57}, "notes_on_the_results": {"caution": ["At the charge 0 the same atoms were 0.8 eV lower as another defect, in HSE06, which isn't counted."]}}, "energy_released_as_the_free_neutral_atom_joins_the_sheet_eV": {"HSE06": 2.99, "r²SCAN+rVV10": 3.86, "rev-vdW-DF2": 4.59}, "charge_with_the_Fermi_level_at_mid_gap": {"HSE06": "+1 or 0", "screened hybrid": "0", "r²SCAN+rVV10": "0", "rev-vdW-DF2": "0"}, "charges_stable_within_the_gap": {"HSE06": [2, 1, 0, -1], "screened hybrid": [2, 1, 0, -1]}, "charge_transition_levels": [{"transition": "(+2/+1)", "caution": "Some of these results are doubtful; see the notes after them.", "from_the_vacuum_eV": {"HSE06": -6.63, "screened hybrid": -6.75, "r²SCAN+rVV10": -6.72, "rev-vdW-DF2": -6.65, "r²SCAN+rVV10 with spin–orbit coupling": -6.71}, "above_the_valence_band_eV": {"HSE06": 0.42, "screened hybrid": 0.75, "r²SCAN+rVV10": -0.01, "rev-vdW-DF2": -0.13, "r²SCAN+rVV10 with spin–orbit coupling": -0.07}, "below_the_conduction_band_eV": {"HSE06": 1.76, "screened hybrid": 2.31, "r²SCAN+rVV10": 1.64, "rev-vdW-DF2": 1.35, "r²SCAN+rVV10 with spin–orbit coupling": 1.63}, "notes_on_the_results": {"caution": ["At the charge +2 the same atoms were 0.3 eV lower as another defect, in r²SCAN+rVV10's rough search, which isn't counted."]}}, {"transition": "(+1/0)", "caution": "Some of these results are doubtful; see the notes after them.", "from_the_vacuum_eV": {"HSE06": -6.06, "screened hybrid": -6.11, "r²SCAN+rVV10": -6.12, "rev-vdW-DF2": -6.26, "r²SCAN+rVV10 with spin–orbit coupling": -6.12}, "above_the_valence_band_eV": {"HSE06": 1.0, "screened hybrid": 1.38, "r²SCAN+rVV10": 0.59, "rev-vdW-DF2": 0.26, "r²SCAN+rVV10 with spin–orbit coupling": 0.53}, "below_the_conduction_band_eV": {"HSE06": 1.19, "screened hybrid": 1.67, "r²SCAN+rVV10": 1.04, "rev-vdW-DF2": 0.97, "r²SCAN+rVV10 with spin–orbit coupling": 1.04}, "notes_on_the_results": {"caution": ["At the charge 0 the same atoms were 0.8 eV lower as another defect, in HSE06, which isn't counted."]}}, {"transition": "(0/-1)", "caution": "Some of these results are doubtful; see the notes after them.", "from_the_vacuum_eV": {"HSE06": -4.95, "screened hybrid": -5.04, "r²SCAN+rVV10": -5.02, "rev-vdW-DF2": -5.07, "r²SCAN+rVV10 with spin–orbit coupling": -5.01}, "above_the_valence_band_eV": {"HSE06": 2.1, "screened hybrid": 2.45, "r²SCAN+rVV10": 1.69, "rev-vdW-DF2": 1.45, "r²SCAN+rVV10 with spin–orbit coupling": 1.63}, "below_the_conduction_band_eV": {"HSE06": 0.08, "screened hybrid": 0.6, "r²SCAN+rVV10": -0.06, "rev-vdW-DF2": -0.23, "r²SCAN+rVV10 with spin–orbit coupling": -0.07}, "notes_on_the_results": {"caution": ["At the charge 0 the same atoms were 0.8 eV lower as another defect, in HSE06, which isn't counted."]}}, {"transition": "(-1/-2)", "caution": "Some of these results are doubtful; see the notes after them.", "from_the_vacuum_eV": {"HSE06": -4.36, "screened hybrid": -4.28, "r²SCAN+rVV10": -4.59, "rev-vdW-DF2": -4.84, "r²SCAN+rVV10 with spin–orbit coupling": -4.6}, "above_the_valence_band_eV": {"HSE06": 2.69, "screened hybrid": 3.22, "r²SCAN+rVV10": 2.12, "rev-vdW-DF2": 1.68, "r²SCAN+rVV10 with spin–orbit coupling": 2.04}, "below_the_conduction_band_eV": {"HSE06": -0.51, "screened hybrid": -0.16, "r²SCAN+rVV10": -0.49, "rev-vdW-DF2": -0.46, "r²SCAN+rVV10 with spin–orbit coupling": -0.48}, "notes_on_the_results": {"caution": ["The defect overlaps its images, so this value depends on the cell's size. In r²SCAN+rVV10 it moves by +0.17 eV from Γ to the zone's boundary. At the charge -2 the same atoms were 0.9 eV lower as another defect, in r²SCAN+rVV10's rough search, though against the neutral state the counted one then gained most of that in the main cell."]}}], "agreement_of_the_methods": "HSE06, r²SCAN+rVV10 and rev-vdW-DF2 agree on the sign of the formation energy from the elements, and span 0.52 eV, or 19% of the largest. HSE06, screened hybrid, r²SCAN+rVV10 and rev-vdW-DF2 agree on its charge at mid-gap, though a level lies close to there. From the vacuum, the 4 functionals' (+2/+1) levels span 0.12 eV, or 5% of HSE06's gap. From the vacuum, the 4 functionals' (+1/0) levels span 0.20 eV, or 9% of HSE06's gap. From the vacuum, the 4 functionals' (0/-1) levels span 0.12 eV, or 5% of HSE06's gap. From the vacuum, the 4 functionals' (-1/-2) levels span 0.56 eV, or 26% of HSE06's gap.", "states": [{"charge": 2, "method": "HSE06", "net_spin_μB": 0, "structure": "One Hf lies 1.11 Å along the normal and 0.48 Å sideways from a site of Hf, with 4 S at 2.39, 2.41 (×2) and 2.44 Å, 1 Ru at 2.73 Å and 4 Hf at 3.52 (×2) and 3.97 (×2) Å. From it, that site's other neighbours are 2 S at 3.91 Å. One Ru lies 1.10 Å along the normal and 1.01 Å sideways from a site of Hf, with 5 S at 2.35 (×3), 2.46 and 2.53 Å and 3 Hf at 2.73 and 2.99 (×2) Å. Of the host's atoms, these have drawn apart: Hf–S from 2.55 to 3.56 Å. The sheet bends by 0.2 Å across the cell.", "Bader_charges_e": ["Hf +2.14", "Ru +0.45"], "one_electron_levels_in_the_gap_eV": {"HSE06": ["0.21: filled, 66% on S, 24% on Ru, 9% on Hf", "2.11: empty, 41% on Ru, 38% on S, 21% on Hf"], "r²SCAN+rVV10 with spin–orbit coupling": ["0.23 (×2): filled", "1.15 (×2): empty"]}, "charge_correction_eV": 1.98, "nearest_atoms": ["Hf 0.65 0.37 1.19", "Ru -0.65 -0.37 -1.09", "S 1.54 0.89 -0.96", "S -1.46 -0.85 1.07", "S 0.52 -2.35 -1.61", "S -1.78 1.63 -1.61", "S 0.16 2.63 1.86", "S 2.36 -1.18 1.86", "S -2.70 -1.56 -1.75", "Hf -3.42 0.36 -0.25", "Hf -1.40 -3.14 -0.26", "Hf 3.99 0.00 0.15", "Hf 2.00 3.45 0.15", "S 3.77 2.18 1.47", "Hf -1.67 3.42 0.14", "Hf 2.13 -3.15 0.14"], "next_states_found": [{"higher_by_eV": {"HSE06": 0.18}, "net_spin_μB": 2, "structure": "One Hf lies 1.17 Å along the normal and 0.53 Å sideways from a site of Hf, with 4 S at 2.40 (×2), 2.43 and 2.47 Å, 1 Ru at 2.65 Å and 4 Hf at 3.50 (×2) and 3.98 (×2) Å. From it, that site's other neighbours are 2 S at 3.95 Å. One Ru lies 1.02 Å along the normal and 0.85 Å sideways from a site of Hf, with 4 S at 2.30 (×2), 2.36 and 2.51 Å and 3 Hf at 2.65 and 3.15 (×2) Å. The sheet bends by 0.3 Å across the cell."}]}, {"charge": 1, "method": "HSE06", "net_spin_μB": 1, "structure": "One Hf lies 1.15 Å along the normal and 0.44 Å sideways from a site of Hf, with 4 S at 2.42 (×2), 2.46 and 2.49 Å, 1 Ru at 2.53 Å and 4 Hf at 3.53 (×2) and 3.90 (×2) Å. From it, that site's other neighbours are 2 S at 3.94 Å. One Ru lies 0.97 Å along the normal and 0.81 Å sideways from a site of Hf, with 4 S at 2.34 (×2), 2.42 and 2.49 Å and 3 Hf at 2.53 and 3.10 (×2) Å. The sheet bends by 0.3 Å across the cell.", "largest_moments_μB": ["Ru 0.78", "S 0.07"], "Bader_charges_e": ["Hf +2.08", "Ru +0.29"], "one_electron_levels_in_the_gap_eV": {"HSE06": ["0.05: up, filled, 67% on S, 25% on Ru, 8% on Hf", "0.23: up, filled, 68% on S, 21% on Ru, 11% on Hf", "0.12: down, filled, 53% on S, 36% on Ru, 11% on Hf", "0.35: down, filled, 60% on S, 27% on Ru, 13% on Hf", "1.97: down, empty, 35% on S, 34% on Ru, 31% on Hf"], "r²SCAN+rVV10 with spin–orbit coupling": ["0.05: filled", "0.12: filled", "0.21: filled", "0.30: filled", "1.13: empty", "1.54: empty"]}, "charge_correction_eV": 0.54, "nearest_atoms": ["Hf 0.55 0.31 1.22", "Ru -0.55 -0.31 -0.97", "S 1.61 0.93 -0.90", "S -1.61 -0.93 1.11", "S 0.35 -2.37 -1.66", "S -1.88 1.48 -1.66", "S 0.07 2.60 1.87", "S 2.29 -1.23 1.87", "Hf -1.57 -3.15 -0.26", "Hf -3.52 0.21 -0.26", "S -3.41 -1.97 -1.60", "Hf 3.91 0.00 0.20", "Hf 1.96 3.39 0.20", "Hf -1.71 3.28 0.08", "Hf 1.99 -3.12 0.08", "S 3.74 2.16 1.55"]}, {"charge": 0, "method": "HSE06", "net_spin_μB": 0, "structure": "One Hf lies 1.11 Å along the normal and 0.42 Å sideways from a site of Hf, with 1 Ru at 2.40 Å, 4 S at 2.43 (×2), 2.52 and 2.57 Å and 4 Hf at 3.52 (×2) and 3.83 (×2) Å. From it, that site's other neighbours are 2 S at 3.89 Å. One Ru lies 0.82 Å along the normal and 0.88 Å sideways from a site of Hf, with 4 S at 2.33 (×2), 2.39 and 2.72 Å and 5 Hf at 2.40, 2.94 (×2) and 3.83 (×2) Å. The sheet bends by 0.3 Å across the cell.", "Bader_charges_e": ["Hf +2.03", "Ru +0.03"], "one_electron_levels_in_the_gap_eV": {"HSE06": ["0.02: filled, 55% on S, 32% on Ru, 13% on Hf", "0.33: filled, 61% on S, 23% on Ru, 16% on Hf", "0.37: filled, 46% on S, 40% on Ru, 14% on Hf"], "r²SCAN+rVV10 with spin–orbit coupling": ["0.02 (×2): filled", "0.26 (×2): filled", "0.33 (×2): filled"]}, "nearest_atoms": ["Hf 0.57 0.33 1.17", "Ru -0.57 -0.33 -0.84", "S 1.79 1.03 -0.91", "S -1.82 1.44 -1.68", "S 0.34 -2.30 -1.68", "S -1.66 -0.96 1.19", "S 0.12 2.62 1.85", "S 2.33 -1.20 1.85", "Hf -3.42 0.14 -0.29", "Hf -1.58 -3.03 -0.29", "S -3.52 -2.03 -1.63", "Hf 3.94 0.07 0.20", "Hf 2.04 3.38 0.20", "Hf -1.64 3.24 0.05", "Hf 1.99 -3.04 0.05", "S 3.84 2.22 1.61"]}, {"charge": -1, "method": "HSE06", "net_spin_μB": 1, "structure": "One Ru lies 0.94 Å from the sheet's middle plane, in a hollow, with 4 S at 2.35 (×2), 2.58 and 2.94 Å and 5 Hf at 2.37, 2.83 (×2) and 3.76 (×2) Å. Of the host's atoms, these have drawn apart: Hf–S from 2.55 to 3.90 Å (×2). The sheet bends by 0.3 Å across the cell.", "largest_moments_μB": ["Ru 0.85", "S 0.11", "Hf -0.06", "S 0.05", "S 0.05"], "Bader_charges_e": ["Ru -0.18"], "one_electron_levels_in_the_gap_eV": {"HSE06": ["0.10: up, filled, 48% on S, 37% on Ru, 15% on Hf", "0.28: up, filled, 47% on S, 39% on Ru, 14% on Hf", "0.36: up, filled, 55% on S, 25% on Ru, 20% on Hf", "1.15: up, filled, 47% on Ru, 44% on S, 9% on Hf", "0.28: down, filled, 42% on Ru, 40% on S, 18% on Hf", "0.48: down, filled, 49% on S, 28% on Ru, 23% on Hf", "0.58: down, filled, 42% on Ru, 38% on S, 20% on Hf"], "r²SCAN+rVV10 with spin–orbit coupling": ["0.10: filled", "0.22: filled", "0.25: filled", "0.29: filled", "0.36: filled", "0.49: filled", "1.12: filled"]}, "charge_correction_eV": 0.43, "nearest_atoms": ["Ru 0.00 0.00 -0.91", "S 0.93 -1.96 -1.83", "S -1.23 1.78 -1.83", "Hf 1.14 0.65 1.06", "S -1.08 -0.63 1.34", "Hf -0.93 -2.59 -0.28", "Hf -2.71 0.49 -0.28", "S 2.55 1.47 -0.94", "S -2.91 -1.68 -1.63", "Hf -0.96 3.55 -0.11", "Hf 2.60 -2.61 -0.11"]}, {"charge": -2, "method": "HSE06", "net_spin_μB": 0, "structure": "One Ru lies 1.33 Å from the sheet's middle plane, in line with a site of S on the sheet's far side along the normal, with 4 S at 2.33 (×3) and 2.38 Å and 3 Hf at 2.64 Å. The sheet bends by 0.2 Å across the cell.", "one_electron_levels_in_the_gap_eV": {"HSE06": ["0.18 (×2): filled, 59% on S, 30% on Ru, 11% on Hf", "0.85 (×2): filled, 41% on Ru, 38% on S, 20% on Hf", "1.93: filled, 47% on Hf, 38% on S, 15% on Ru"], "r²SCAN+rVV10 with spin–orbit coupling": ["0.09 (×2): filled", "0.18 (×2): filled", "0.74 (×2): filled", "0.78 (×2): filled", "1.41 (×2): filled"]}, "charge_correction_eV": 1.8, "nearest_atoms": ["Ru 0.00 0.00 -1.55", "S -2.01 -1.16 -1.69", "S 2.01 -1.16 -1.69", "S 0.00 2.33 -1.69", "S 0.00 0.00 0.83", "Hf 2.00 1.16 -0.27", "Hf 0.00 -2.31 -0.27", "Hf -2.00 1.16 -0.27"], "next_states_found": [{"higher_by_eV": {"HSE06": 0.29}, "net_spin_μB": 0, "structure": "One Hf lies 1.41 Å along the normal and 0.34 Å sideways from a site of Hf, with 1 Ru at 2.38 Å, 4 S at 2.45 (×2) and 2.58 (×2) Å and 6 Hf at 3.58 (×2), 3.71 (×2) and 4.17 (×2) Å. From it, that site's other neighbours are 2 S at 4.21 Å. One Ru lies 0.55 Å along the normal and 0.87 Å sideways from a site of Hf, with 5 Hf at 2.38, 2.77 (×2) and 3.46 (×2) Å and 4 S at 2.43 (×3) and 2.60 Å. The sheet bends by 0.3 Å across the cell."}]}], "lowest_neutral_shapes_of_the_search": [{"method": "r²SCAN+rVV10, roughly, in the small cell", "above_the_lowest_eV": 0.0, "net_spin_μB": 0, "structure": "One Hf lies 1.10 Å along the normal and 0.45 Å sideways from a site of Hf, with 1 Ru at 2.40 Å, 4 S at 2.42 (×2), 2.54 and 2.57 Å and 4 Hf at 3.49 (×2), 3.80 and 3.83 Å. From it, that site's other neighbours are 2 S at 3.87 and 3.89 Å. One Ru lies 0.81 Å along the normal and 0.90 Å sideways from a site of Hf, with 4 S at 2.32 (×2), 2.40 and 2.71 Å and 5 Hf at 2.40, 2.93 (×2), 3.80 and 3.84 Å. The sheet bends by 0.2 Å across the cell."}, {"method": "r²SCAN+rVV10, roughly, in the small cell", "above_the_lowest_eV": 0.57, "net_spin_μB": 2, "structure": "One Hf lies 1.07 Å along the normal and 0.32 Å sideways from a site of Hf, with 4 S at 2.42 (×2), 2.49 and 2.53 Å, 1 Ru at 2.48 Å and 6 Hf at 3.55 (×2), 3.80, 3.83, 4.07 and 4.09 Å. From it, that site's other neighbours are 2 S at 3.89 and 3.94 Å. One Ru lies 1.02 Å along the normal and 0.93 Å sideways from a site of Hf, with 4 S at 2.34 (×2), 2.68 and 2.71 Å and 4 Hf at 2.48, 2.94, 2.99 and 3.83 Å."}, {"method": "r²SCAN+rVV10, roughly, in the small cell", "above_the_lowest_eV": 1.62, "net_spin_μB": 0, "structure": "One Ru lies in the sheet's middle plane, in a hollow, with 4 S at 2.41 (×2) and 2.54 (×2) Å and 4 Hf at 2.42 (×2), 3.00 and 3.03 Å. Of the host's atoms, these have drawn apart: Hf–S from 2.54 to 4.09 Å and Hf–S from 2.54 to 4.10 Å. The sheet bends by 0.4 Å across the cell."}], "the_same_neutral_atoms_as_another_defect": {"lower_by_eV": {"HSE06": 0.77, "r²SCAN+rVV10": 0.71}, "method": "HSE06", "net_spin_μB": 2, "structure": "One Ru lies 0.69 Å beyond the sheet's outer plane of atoms, in line with a site of S on the sheet's far side along the normal, with 3 S at 2.34 Å and 3 Hf at 2.89 Å."}, "run_times": ["r²SCAN+rVV10 single point in our DFT code (36 atoms): 14 s on 4 vCPUs (AMD EPYC).", "r²SCAN+rVV10 rough relaxations of the search, up to eight in turn, in our DFT code, 22 runs (37 atoms): 41 to 1,816 s each on 4 vCPUs (AMD EPYC 9755).", "relaxations with a learned potential, and not DFT (37 atoms): 3 s on one shared H100.", "r²SCAN+rVV10 single point in our DFT code, 7 runs (108 to 109 atoms): 43 to 190 s each on 16 vCPUs (AMD EPYC, AMD EPYC 9755).", "r²SCAN+rVV10 relaxation in our DFT code, 9 runs (109 atoms): 110 to 475 s each on 16 vCPUs (AMD EPYC 9755, Intel Xeon 6975P-C).", "HSE06 single point in our DFT code (108 atoms): 17 s on one H200.", "HSE06 relaxation in our DFT code, 15 runs (109 atoms): 15 to 30 s each on one H100.", "r²SCAN+rVV10 search for a lower electronic state in our DFT code, 7 runs (109 atoms): 385 to 1,547 s each on 16 vCPUs (AMD EPYC 9755, Intel Xeon 6975P-C).", "HSE06 search for a lower electronic state in our DFT code, 6 runs (109 atoms): 35 to 104 s each on one H100.", "screened hybrid single point in our DFT code (108 atoms): 38 s on one H200.", "screened hybrid single point with a search for a lower electronic state in our DFT code, 5 runs (109 atoms): 46 to 119 s each on one H100.", "rev-vdW-DF2 single point in our DFT code (108 atoms): 30 s on 16 vCPUs (AMD EPYC).", "rev-vdW-DF2 relaxation with a search for a lower electronic state in our DFT code, 5 runs (109 atoms): 154 to 543 s each on 16 vCPUs (AMD EPYC 9755).", "r²SCAN+rVV10 spin–orbit single point in our DFT code (108 atoms): 22 s on one H100.", "r²SCAN+rVV10 spin–orbit single point with a search for a lower electronic state in our DFT code, 5 runs (109 atoms): 21 to 39 s each on one H100."]}